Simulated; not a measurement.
{"formula": "CsAg2TiCl8", "space_group": "P-1", "property": "effective masses", "method": {"name": "r²SCAN+rVV10 without spin–orbit coupling or phonons, as the bare bands' conductivity masses, averaged over each edge's carriers at 300 K", "program": "The DFT code and BoltzTraP2 26.3.1"}, "notes": ["A carrier's mass is the harmonic mean over directions.", "The distance to the next band is the least at one k-point, among the states within 0.1 eV of the edge.", "The moments are held in their order, which a real crystal may have lost at 300 K. Another order, even of nearly the same energy, can halve or double a heavy mass.", "Values are capped at 50 mₑ. A heavier mass is only rough, and the interpolation's noise can make it far too light.", "The remaining notes are on the crystal's structure and ground state.", "r²SCAN+rVV10 can choose the wrong magnetic order, or give one to a crystal that really has none."], "caution": "Some of these results are doubtful; see the notes after them.", "values": {"electron_mass_mₑ": 3.6, "electron_masses_by_direction_mₑ": {"at 3° from [10−1]": 1.3, "at 9° from the normal to the ac plane": 11, "at 16° from [101]": "over 50"}, "electron_density_of_states_mass_mₑ": 7.1, "effective_density_of_conduction_states_at_300_K_per_cm3": 4.7e+20, "distance_to_the_next_conduction_band_of_its_spin_eV": 1.07, "hole_mass_mₑ": 2.2, "hole_masses_by_direction_mₑ": {"at 6° from [10−1]": 0.93, "at 7° from b": 3.3, "at 16° from [101]": "over 50"}, "hole_density_of_states_mass_mₑ": 4.6, "effective_density_of_valence_states_at_300_K_per_cm3": 2.4e+20, "distance_to_the_next_valence_band_of_its_spin_eV": 0.19}, "structure": {"cell": {"a": 6.276, "b": 6.685, "c": 8.035, "alpha": 74.76, "beta": 84.64, "gamma": 90.33}, "sites": [["Cs", "1a", 0, 0, 0], ["Ag", "2i", 0.4412, 0.4917, 0.2107], ["Ti", "1g", 0, 0.5, 0.5], ["Cl", "2i", 0.0987, 0.5192, 0.7715], ["Cl", "2i", 0.274, 0.7479, 0.365], ["Cl", "2i", 0.2343, 0.2303, 0.4991], ["Cl", "2i", 0.4911, 0.2133, 0.0657]], "relaxed_in": "r²SCAN+rVV10", "starting_structure": "a calculated one from the Alexandria database"}, "ground_state": {"method": "r²SCAN+rVV10", "program": "dft", "energy_above_hull_meV_per_atom": 64, "magnetic_order": "antiferromagnetic"}, "notes_on_the_results": {"notes": ["Electrons: 1.34 mₑ at 3° from [10−1], 11.4 at 9° from the normal to the ac plane and 180 at 16° from [101], with a harmonic mean of 3.57. Their density-of-states mass, with all bands and valleys, is 7.06 mₑ. At the edge's own wavevector, the next band of its spin lies 1.19 eV higher. Among the states within 0.1 eV of the edge, that vertical distance falls to about 1.07 eV.", "Holes: 0.93 mₑ at 6° from [10−1], 3.27 at 7° from b and 330 at 16° from [101], with a harmonic mean of 2.17. Their density-of-states mass, with all bands and valleys, is 4.57 mₑ. At the edge's own wavevector, the next band of its spin lies 0.36 eV lower. Among the states within 0.1 eV of the edge, that vertical distance falls to about 0.19 eV.", "The gap of these bands, 0.12 eV, is well under HSE06's, 0.57, so their edges may be other states than the real ones, or have other shapes.", "The magnetic cell is twice as large as the crystal's primitive cell. That folds the bands, so the next band can be the same one, brought from another wavevector.", "The remaining notes are on the crystal's structure and ground state.", "In r²SCAN+rVV10, a gap as narrow as this crystal's is often half the real one, or less."], "on_the_method": {"known_error": "We have no test on magnets or on bands as narrow as its electrons', whose masses depend strongly on the functional, and whose real carriers often hop as small polarons."}}, "run_times": {"this_property": ["r²SCAN+rVV10 single point with band energies, 5 runs (24 atoms, 144 k-points, spin-polarised): from 66 s (bands at 290 k-points) to 5.2 min (bands at 264 k-points) on 16 vCPUs, summing to 15 min.", "BoltzTraP2, band interpolation and Boltzmann transport (24 atoms, 8 bands, 577 irreducible k-points): 6 s on 4 vCPUs (Intel Xeon).", "Together these used 4.0 vCPU-hours."]}}